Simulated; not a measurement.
{"formula": "MgNi5Al4", "space_group": "P4/mmm", "property": "orbital make-up of the electronic states", "method": {"name": "r²SCAN, with Löwdin's projections of the states", "program": "our DFT code", "known_error": "In our tests on 61 crystals, our DFT code and VASP agreed within 0.05 eV on a centre and 1 point on a share nine times in ten, but another choice of orbitals often changes a share by 10 to 60% of itself, and typically moves a centre by 0.1 eV, or by 0.3 for an early metal's d and 0.7 for a metal's p."}, "notes": ["Our DFT code projects the states on free atoms' orbitals, made orthogonal by Löwdin's method, and our own script averages over energy, so counts and shares are approximate.", "A shell's centre is the mean energy of the middle 80% of its filled states, over all its element's atoms, and its marks are the means around their 10% and 90% points. Its count includes its share of the bonds, so a formally empty shell has one too.", "Energies are from the Fermi level, and states are counted down to −12 eV, or −17 for Al 3p. A shell may have gaps between its marks, so its centre is a mean and needn't be a level. Weight in a distant band can pull a mark far out, and the centre too.", "Densities of states are of both spins, and are converged to about 5%, except beside narrow peaks and in dips. Those at the Fermi level are averaged over about 0.1 eV, so beside a steep edge they take in its tail.", "The rest of the states lies in shells that aren't named, such as most elements' outer s, or in no orbital, as between the atoms. Most metals' empty p shells aren't projected on, so their neighbours' counts and shares take in part of that weight."], "structure": {"cell": {"a": 2.865, "c": 14.799}, "sites": [["Mg", "1a", 0, 0, 0], ["Ni", "1d", 0.5, 0.5, 0.5], ["Ni", "2h", 0.5, 0.5, 0.1179], ["Ni", "2h", 0.5, 0.5, 0.3076], ["Al", "2g", 0, 0, 0.2088], ["Al", "2g", 0, 0, 0.4034]], "relaxed_in": "r²SCAN", "starting_structure": "a calculated one from the Alexandria database"}, "values": {"filled_shells": {"Ni 3d": {"electrons_per_atom": 9.0, "centre_eV": -2.26, "lower_mark_eV": -3.8, "upper_mark_eV": -1.1}, "Al 3p": {"electrons_per_atom": 2.5, "centre_eV": -4.46, "lower_mark_eV": -8.3, "upper_mark_eV": -1.2}}, "states_at_the_fermi_level_per_eV_per_atom": 0.46, "mean_states_per_eV_per_atom_in_ranges_from_the_fermi_level": {"−1.5 to 0 eV": 0.61, "−0.3 to 0 eV": 0.52, "0 to 0.3 eV": 0.4, "0 to 1.5 eV": 0.28}, "shares_at_the_fermi_level_percent": {"Ni 3d": 59, "Al 3p": 22, "the rest": 19}, "states_at_the_fermi_level_per_eV_per_atom_of_its_element": {"Ni 3d": 0.54, "Al 3p": 0.26}}, "ground_state": {"method": "r²SCAN", "program": "our DFT code", "energy_above_hull_meV_per_atom": 4, "magnetic_order": "none"}, "notes_on_the_results": {"notes": ["Within 1.5 eV of the Fermi level the density of states, per eV and atom and averaged over about 0.1 eV, is highest (1.81) at the lower end of that range. Within 1.5 eV of the Fermi level it is lowest (0.19) at the upper end of that range."]}, "run_times": {"this_property": ["Our DFT code, r²SCAN single point with density of states (10 atoms, 432 k-points, 2,645-point k-mesh for the density of states): 13 s on 16 vCPUs (AMD EPYC)."]}}